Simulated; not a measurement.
{"material": "A free film of rutile (P4₂/mnm) TiO2 with (101) faces, 5 layers of cations thick, at its crystal's own lattice, bare", "series": ["A free film of rutile (P4₂/mnm) TiO2 with (101) faces, at its crystal's own lattice, bare. What changes is the thickness.", "A free film of a compound in the phase rutile (P4₂/mnm) with (101) faces, 5 layers of cations thick, at its crystal's own lattice, bare. What changes is the compound."], "method": "Plane-wave PAW DFT in VASP 6.6.1, with static nuclei and a 600 eV cutoff, on a neutral periodic film of Ti10O20 with 14 Å of vacuum and a dipole correction. It was cut from the crystal's r²SCAN+rVV10 structure (indexed on a cell of 4.584, 4.584 and 2.951 Å at 90.0°, 90.0° and 90.0°), with a face of 4.584 × 5.451 Å at 90.0°. Energies are on a 2×2 k-mesh that is shifted off Γ. Levels are on a 4×2 one with Γ, which can miss a band's edge, and so are HSE06's energies, as differences from r²SCAN+rVV10's. One-shot HSE06 is HSE06's energy and levels on r²SCAN+rVV10's orbitals, without self-consistency. There is no vibrational energy, substrate or electrode. The learned potential PET-MAD, with an electrostatic term of ours, relaxed 173 arrangements of a face on 1 cut between the layers of cations, with the inside held, and then 22 whole films. It also relaxed 3 starts made from the forms that like films take at another thickness or strain, in a smaller cell or in a like compound. With steps from PET-MAD, r²SCAN+rVV10 relaxed 2 structures, and this is the lowest that keeps the phase. The others ended +0.04 eV from it. No larger cell was searched, and no other phase unless this film or a like one fell into it. Every atom was free, with no symmetry. The other functionals' values are single points on that structure and on its crystal's. By our own marks, a film keeps its phase if at most a twentieth of its middle layers' bonds break, as few are new, and as vectors they lie within 0.35 Å of the crystal's on average. A bond that moves by over 1.2 Å counts as broken.", "known_errors": ["r²SCAN+rVV10's bare surface energies, as means over Wulff shapes, against 17 measured on oxides, nearly all by calorimetry on powders: 28% off on average (our mark is 25%), and 7 are too large in size; the changes between them are 79% off (mark 50%), and 37 of 49 go the right way. This missed our marks. The measurements disagree too: monoclinic ZrO2 has 3.45 J/m² by its heat of solution (Radha et al., 2009), and 1.93 by that of adsorbing water (Drazin and Castro, 2015).", "r²SCAN+rVV10's shifts of the outer atoms, against 18 from diffraction on TiO2, Al2O3, MgO and ZnO: 64% off on average (our mark is 40%), and 12 are too large in size; 16 of 18 have the right sign. This missed our marks.", "The crystals' ionisation energies in HSE06, one-shot or self-consistent, against 9 from photoemission on oxides and GaN: 7% off on average (our mark is 10%), and 3 are too large in size; the changes between them are 71% off (mark 50%), and 24 of 27 go the right way. This missed our marks.", "A search with twice the effort, from another seed, found a lower form, by over 0.02 J/m², in 0 of 40 bare films that keep their phase. The largest gain was 0.00 J/m², or 0% of their mean surface energy.", "The records give the forms so found, but a film with no such start may have missed as much.", "In PBEsol, Quantum ESPRESSO's energies for each area differ from VASP's by 1.1% on average, in 82 of our bare films.", "On average over the 83 of our bare TiO2 films that had both, one-shot HSE06 differs from self-consistent HSE06 by 1.2% in the energy for each area, -0.04 eV (-0.4%) in the ionisation energy and +0.40 eV (+10.1%) in the gap.", "All these functionals put the anatase, brookite and α-PbO₂-type crystals under rutile, but calorimetry has the first two 27 and 7 meV per cation over it (Ranade et al., 2002), so comparisons of TiO2's phases are biased against rutile."], "thickness_at_the_crystal's_density_nm": 1.24, "r²SCAN+rVV10_phase": "Of the 24 bonds that its middle has as cut, it has broken 0, and it has made 0 new. As vectors they lie 0.10 Å from the crystal's. The coordination there is 5.8. So it keeps its phase.", "energies": {"about": "The film's energy over that of its crystal, for the area of its two faces, so it's their mean.", "surface_energy_J_per_m2": {"r²SCAN+rVV10": 1.509, "r²SCAN": 1.288, "PBEsol": 1.176, "LDA": 1.407, "one-shot HSE06": 1.16, "HSE06": 1.17, "spread_as_percent_of_the_main_value": 23}, "the_compound's_usual_phase": "rutile (P4₂/mnm)", "the_film's_energy_over_that_phase's_crystal_meV_per_cation": {"r²SCAN+rVV10": 470.7, "r²SCAN": 401.6, "PBEsol": 366.9, "LDA": 438.9, "one-shot HSE06": 361.9, "HSE06": 365.0}}, "r²SCAN+rVV10_stress": {"about": "The film's stress beyond its crystal's, as the mean of its two faces. It's positive where a face would shrink, and x is along the cell's first axis.", "surface_stress_N_per_m": {"xx": 0.41, "yy": 0.29, "xy": -0.06}}, "levels_eV": {"the_top's_vacuum_over_the_bottom's": {"r²SCAN+rVV10": -0.01, "r²SCAN": -0.01, "PBEsol": -0.01, "LDA": -0.01, "HSE06": -0.01}, "about_the_edges": "Against the vacuum beside each face. The film's own edges are its last filled and first empty levels, wherever in the film they lie. The crystal's edges are those of the bulk, placed by the mean potential at the middle layers' cations, so they leave out surface states and confinement.", "the_film's_own_edges": {"r²SCAN+rVV10": {"top": {"ionisation_energy": 6.9, "electron_affinity": 4.54}, "bottom": {"ionisation_energy": 6.92, "electron_affinity": 4.55}, "gap": 2.37}, "one-shot HSE06": {"top": {"ionisation_energy": 7.6, "electron_affinity": 3.62}, "bottom": {"ionisation_energy": 7.61, "electron_affinity": 3.63}, "gap": 3.98}, "HSE06": {"top": {"ionisation_energy": 7.62, "electron_affinity": 4.06}, "bottom": {"ionisation_energy": 7.63, "electron_affinity": 4.08}, "gap": 3.55}}, "the_crystal's_edges": {"r²SCAN+rVV10": {"top": {"ionisation_energy": 6.78, "electron_affinity": 4.58}, "bottom": {"ionisation_energy": 6.8, "electron_affinity": 4.6}, "gap": 2.2}, "one-shot HSE06": {"top": {"ionisation_energy": 7.47, "electron_affinity": 3.66}, "bottom": {"ionisation_energy": 7.48, "electron_affinity": 3.68}, "gap": 3.81}, "HSE06": {"top": {"ionisation_energy": 7.49, "electron_affinity": 4.11}, "bottom": {"ionisation_energy": 7.5, "electron_affinity": 4.12}, "gap": 3.38}}}, "r²SCAN+rVV10_structure": {"about": "Coordinations are Hoppe's effective ones, with their weighted bond lengths. An anion's charge is Bader's, with its hydrogens'. A face's anions are those down to 1.2 Å under its outer layer of cations.", "space_group_within_0.05_A": "Pc", "its_cut_leaves_two_like_faces": true, "the_crystal": {"coordination": 6.0, "bond_A": 1.954, "bader_charge_e": 2.37, "anions": ["4 O on 3 cations at 1.95 Å, -1.18 e"]}, "layers_of_cations_from_the_top": {"coordination": [4.4, 5.9, 5.8, 5.9, 4.3], "bond_A": [1.88, 1.944, 1.949, 1.946, 1.879], "bader_charge_e": [2.29, 2.36, 2.36, 2.36, 2.29]}, "spacings_between_them_A": [2.364, 2.502, 2.538, 2.361], "their_changes_from_the_crystal's_percent": [-4.7, 0.9, 2.3, -4.8], "each_face's_anions_and_any_foreign_ones_inside": {"top": ["2 O on 2 cations at 1.84 Å, -1.10 e", "2 O on 3 cations at 2.01 Å, -1.22 e"], "bottom": ["2 O on 2 cations at 1.84 Å, -1.10 e", "2 O on 3 cations at 2.01 Å, -1.22 e"]}, "cell_A": [[4.584, 0.0, 0.0], [0.0, 5.451, 0.0], [0.0, 0.0, 25.4]], "fractional_positions": {"O": "0.2851 0.4203 0.7234; 0.2124 0.9203 0.7233; 0.6959 0.8511 0.6664; 0.8018 0.3511 0.6664; 0.1982 0.6326 0.6261; 0.3002 0.1328 0.6261; 0.8025 0.0603 0.5683; 0.6959 0.5604 0.5683; 0.1928 0.3405 0.5304; 0.3062 0.8407 0.5304; 0.8087 0.7684 0.4701; 0.6904 0.2685 0.4701; 0.3037 0.5471 0.4320; 0.1949 0.0472 0.4319; 0.6978 0.9737 0.3740; 0.8009 0.4740 0.3739; 0.1971 0.7567 0.3336; 0.3024 0.2567 0.3336; 0.7854 0.1869 0.2767; 0.7143 0.6870 0.2766", "Ti": "0.0456 0.6586 0.6922; 0.4523 0.1588 0.6922; 0.9781 0.3402 0.5992; 0.5197 0.8401 0.5992; 0.4944 0.5353 0.5007; 0.0026 0.0353 0.5006; 0.4788 0.2674 0.4008; 0.0205 0.7673 0.4007; 0.5461 0.9471 0.3078; 0.9532 0.4473 0.3078"}}, "run_times": ["a crystal's r²SCAN+rVV10 relaxation in VASP, with steps from PET-MAD (6 atoms): 218 s on 8 vCPUs (AMD EPYC).", "a search of the faces with the learned potential PET-MAD, 2 runs (30 atoms): 135 to 139 s each on 16 vCPUs (AMD EPYC, Intel Xeon).", "a film's r²SCAN+rVV10 relaxation in VASP, with steps from PET-MAD, 2 runs (30 atoms): 795 to 956 s each on 16 vCPUs (AMD EPYC).", "relaxations with the learned potential PET-MAD (30 atoms): 24 s on 8 vCPUs (AMD EPYC).", "a film's single points in VASP, in r²SCAN+rVV10, r²SCAN, PBEsol and the LDA, with Bader's charges by critic2 (30 atoms): 395 s on 16 vCPUs (Intel Xeon).", "a film's one-shot HSE06 single point in VASP, after one in r²SCAN+rVV10 (30 atoms): 533 s on 16 vCPUs (AMD EPYC).", "a film's HSE06 single point in VASP, after one in r²SCAN+rVV10 (30 atoms): 4,660 s on 32 vCPUs (AMD EPYC).", "a crystal's single points in VASP, in r²SCAN+rVV10, r²SCAN, PBEsol and the LDA, with Bader's charges by critic2, 2 runs (6 atoms): 161 to 170 s each on 8 vCPUs (AMD EPYC).", "a crystal's one-shot HSE06 single point in VASP, after one in r²SCAN+rVV10, 2 runs (6 atoms): 209 to 351 s each on 8 vCPUs (AMD EPYC).", "a crystal's HSE06 single point in VASP, after one in r²SCAN+rVV10 (6 atoms): 2,402 s on 16 vCPUs (AMD EPYC).", "a crystal's HSE06 single point in VASP, after one in r²SCAN+rVV10 (6 atoms): 2,179 s on 32 vCPUs (AMD EPYC)."]}